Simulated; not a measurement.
{"formula": "TaCl2F2", "space_group": "Immm", "property": "relaxed structure and formation energy", "method": {"name": "r²SCAN+rVV10", "program": "dft", "known_error": "On crystals of molecules or chains in our tests, it missed measured formation enthalpies by 0.07 eV per atom and volumes by 3% on average; but in 131 F-rich crystals, r²SCAN+rVV10, mostly without a U, made every volume smaller than the measured one, by 6% on average. Its competing phases and elements may have used any of our builds. Put on one zero, their energies agreed within 0.13 meV per atom in nine of ten, but about one magnetic run in fifty ended in another state."}, "notes": ["The values with spin–orbit coupling rest on a further run, with no atom moved. All the others leave it out.", "The hull is built from a list of measured and predicted phases of these elements, in the same method. Most of those were relaxed by a learned potential and then loosely by DFT, which in a few left the potential's cell as it was.", "In our tests the cohesive energies of 22 transition metals missed by 0.4 eV per atom on average, and a compound carries its elements' errors in proportion.", "A label such as Cl1 counts that element's sites, in the structure's order.", "The formation energy is relative to bcc Ta, Cl₂ molecules and F₂ molecules.", "Our list of phases has no other structure of this formula, so none was compared.", "The gap of a halide in r²SCAN+rVV10 is typically 25 to 35% too narrow, by our tests."], "values": {"formation_energy_eV_per_atom": -2.504, "energy_above_hull_meV_per_atom": 15, "cohesive_energy_eV_per_atom": 5.05, "band_gap_eV": 2.25, "gap_is_direct": false, "least_direct_gap_eV": 2.41, "density_g_per_cm3": 5.11, "volume_Å3_per_atom": 18.84, "magnetic_order": "none", "formation_energy_with_spin_orbit_eV_per_atom": -2.501, "band_gap_with_spin_orbit_eV": 2.21, "least_direct_gap_with_spin_orbit_eV": 2.38, "dimensions_of_bonding": 1, "is_polar": false, "nearest_neighbours_Å": {"Ta–F": 1.88, "Ta–Cl": 2.41}, "neighbours": {"Ta": "2 F at 1.88 Å (175° apart), 4 Cl (2 at 2.41 and 2 at 2.50 Å) and 1 Ta at 2.89 Å [TaF₂Cl₄ octahedron, angles 83 to 106°]", "Cl1": "2 Ta at 2.41 Å (74° apart)", "Cl2": "2 Ta at 2.50 Å (97° apart)", "F": "1 Ta at 1.88 Å"}, "lowest_mixture_of_other_formulas": [{"formula": "TaF5", "space_group": "C2/m", "share_of_atoms": 0.42, "formation_energy_eV_per_atom": -3.488, "structure_is_from": "the Materials Project"}, {"formula": "TaCl4F", "space_group": "I-4", "share_of_atoms": 0.3, "formation_energy_eV_per_atom": -2.03, "structure_is_from": "the Materials Project"}, {"formula": "Ta2Cl5", "space_group": "Ia-3d", "share_of_atoms": 0.28, "formation_energy_eV_per_atom": -1.591, "structure_is_from": "the Materials Project"}], "energy_above_that_mixture_meV_per_atom": 15}, "structure": {"cell": {"a": 6.625, "b": 7.637, "c": 7.446}, "sites": [["Ta", "4e", 0.2182, 0, 0], ["Cl", "4i", 0, 0, 0.2597], ["Cl", "4j", 0.5, 0, 0.2233], ["F", "8n", 0.2314, 0.2453, 0]], "relaxed_in": "r²SCAN+rVV10", "before_relaxation": {"source": "a calculated one from the Open Quantum Materials Database", "space_group": "Immm", "cell": {"a": 6.577, "b": 7.422, "c": 7.487}, "sites": [["Ta", "4e", 0.2204, 0, 0], ["Cl", "4i", 0, 0, 0.2583], ["Cl", "4j", 0.5, 0, 0.2243], ["F", "8n", 0.2331, 0.2549, 0]]}}, "notes_on_the_results": {"notes": ["DFT reaches this structure both by itself and after a learned potential has taken the relaxation's first steps. No distortion of lower symmetry was looked for, except any that an order of spins or orbitals brings, so the crystal may be unstable against one.", "Through its 4 Cl and 2 F, Ta shares edges with 2 Ta.", "The strongest bonds, judged by their lengths, form chains, and the shortest contact between those is Cl–F at 3.19 Å.", "No moments survive from a start with parallel spins.", "The band gap is indirect, from a point near k = (0.17, 0, 0.5) to Γ. The least direct gap lies at a point near k = (0.25, 0, 0.33). Here k is in the reciprocal axes of the conventional cell."]}, "run_times": {"relaxation_and_ground_state": ["The learned potential PET-MAD, first guess at the structure, which DFT may not use (10 atoms): 11 s on 4 vCPUs (AMD EPYC).", "r²SCAN+rVV10 single point, 3 runs (10 atoms): from 6 s (32 k-points) to 13 s (45 k-points, spin-polarised) on 4 vCPUs (Intel Xeon), summing to 31 s.", "r²SCAN+rVV10 relaxation, 3 runs (10 atoms): from 9 s (32 k-points, 5 steps) to 25 s (45 k-points, 10 steps) on 4 vCPUs (Intel Xeon), summing to 48 s.", "r²SCAN+rVV10 relaxation (10 atoms, 6×6×6 k-mesh, 2 steps): 7 s on 16 vCPUs (Intel Xeon).", "r²SCAN+rVV10 single point with band energies, 2 runs (10 atoms, 45 k-points): 13 s (bands at 71 k-points) and 13 s (bands at 60 k-points) on 4 vCPUs (Intel Xeon).", "r²SCAN+rVV10+SOC single point with band energies (10 atoms, 32 k-points, bands at 12 k-points): 7 s on 16 vCPUs (Intel Xeon).", "Together these used 11 vCPU-minutes."]}}